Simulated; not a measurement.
{"formula": "Sc3Ru2In3", "space_group": "P-62m", "property": "electric field gradients and quadrupole couplings", "method": {"name": "r²SCAN", "program": "dft", "known_error": "In our tests on 74 crystals, 83 quadrupole couplings of various elements lay typically 10% from the measured ones, and within 25% four times in five, though small ones can be far off."}, "notes": ["The gradients are for atoms at rest. Vzz is the tensor's principal value of largest size. A coupling is the size of eQVzz/h, for the isotope's tabulated quadrupole moment Q (Stone, IAEA, INDC(NDS)-0833, 2021).", "Spin–orbit coupling is left out, which can move the gradients at and beside In. In our tests it moved some heavy elements' by next to nothing, and Bi's in Bi₂Se₃ by over half."], "caution": "Some of these results are doubtful; see the notes after them.", "values": {"sites": {"Sc": {"Vzz_1e21_V_per_m2": 4.58, "asymmetry": 0.06, "isotope": "45Sc", "quadrupole_coupling_size_MHz": 24.4, "highest_NQR_line_MHz": 5.22}, "Ru": {"Vzz_1e21_V_per_m2": 6.35, "asymmetry": 0.0, "isotope": "101Ru", "quadrupole_coupling_size_MHz": 70.6, "highest_NQR_line_MHz": 21.2}, "In": {"Vzz_1e21_V_per_m2": -12.9, "asymmetry": 0.88, "Vzz_axis": "at right angles to c", "isotope": "115In", "quadrupole_coupling_size_MHz": 241, "highest_NQR_line_MHz": 37.5}}}, "structure": {"cell": {"a": 7.422, "c": 3.303}, "sites": [["Sc", "3f", 0.4197, 0, 0], ["Ru", "2d", "1/3", "2/3", 0.5], ["In", "3g", 0.7604, 0, 0.5]], "relaxed_in": "r²SCAN", "starting_structure": "a calculated one from the Alexandria database"}, "ground_state": {"method": "r²SCAN", "program": "dft", "energy_above_hull_meV_per_atom": 74, "magnetic_order": "none"}, "notes_on_the_results": {"notes": ["By Löwdin's projections, In's p orbital along the axis of Vzz holds 0.90 electrons, and the two across it 0.71 each on average. These counts move charge from anions to cations, so they compare only between sites with like neighbours, and to about 0.03 electron. In our tests an imbalance of under 0.2 electron followed the gradient poorly.", "At Sc and Ru, a coarser mesh of k-points may change the gradient by up to a quarter, or by 0.04 × 10²¹ V/m² where it is small.", "Where the asymmetry is near 1, Vzz's sign and axis say little."]}, "run_times": {"this_property": ["r²SCAN single point with electric field gradients (8 atoms, 3,025 k-points): 17 s on 16 vCPUs (AMD EPYC).", "r²SCAN single point with electric field gradients (8 atoms, 1,539 k-points): 34 s on 4 vCPUs (AMD EPYC).", "r²SCAN single point (8 atoms, 735 k-points): 24 s on 4 vCPUs (AMD EPYC).", "Together these used 8.4 vCPU-minutes."]}}